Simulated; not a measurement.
{"formula": "Bi2O2Se", "space_group": "C2/c", "property": "relaxed structure and formation energy", "method": {"name": "r²SCAN+rVV10", "program": "dft", "known_error": "On layered crystals in our tests, it missed measured formation enthalpies by 0.08 eV per atom and volumes by 1.9% on average. Its competing phases and elements may have used one too. Put on one zero, their energies agreed within 0.13 meV per atom in nine of ten, but about one magnetic run in fifty ended in another state."}, "notes": ["A learned potential took the relaxation's first steps, and DFT finished it. No distortion of lower symmetry was looked for, except any that an order of spins or orbitals brings, so the crystal may be unstable against one.", "The values with spin–orbit coupling rest on a further run, with no atom moved. All the others leave it out. In our tests on four compounds of Pb, formation energies lay 0.12 eV per atom below measured enthalpies on average without the coupling, and 0.03 below with it.", "The hull is built from a list of measured and predicted phases of these elements, in the same method. Most of those were relaxed by a learned potential and then loosely by DFT, which in a few left the potential's cell as it was.", "Without spin–orbit coupling, which lowers free atoms of Tl, Pb, Bi and Po, the cohesive energy is too high.", "The formation energy is relative to rhombohedral Bi, O₂ molecules and trigonal Se.", "Without spin–orbit coupling, the gap in r²SCAN+rVV10 of a compound of Pb, Bi or Po can be far wider than the real one, as it is in PbTe and Bi₂Te₃.", "With spin–orbit coupling a gap in r²SCAN+rVV10 is usually too narrow, so it needn't be nearer the real one than the gap without."], "values": {"formation_energy_eV_per_atom": -0.989, "energy_above_hull_meV_per_atom": 127, "cohesive_energy_eV_per_atom": 3.69, "band_gap_eV": 1.27, "gap_is_direct": false, "least_direct_gap_eV": 1.54, "density_g_per_cm3": 8.93, "volume_Å3_per_atom": 19.68, "magnetic_order": "none", "formation_energy_with_spin_orbit_eV_per_atom": -0.83, "band_gap_with_spin_orbit_eV": 1.09, "least_direct_gap_with_spin_orbit_eV": 1.37, "dimensions_of_bonding": 2, "is_polar": false, "nearest_neighbours_Å": {"Bi–O": 2.19, "Bi–Se": 2.93}, "neighbours": {"Bi": "4 O (3 at 2.19 to 2.38 and 1 at 2.77 Å) and 3 Se (1 at 2.93, 1 at 3.17 and 1 at 3.44 Å) [1 more Se at 4.06 Å]", "O": "4 Bi (3 at 2.19 to 2.38 and 1 at 2.77 Å)", "Se": "6 Bi (2 at 2.93, 2 at 3.17 and 2 at 3.44 Å)"}, "shortest_distances_of_other_pairs_Å": {"Bi–Bi": 3.47}, "lowest_mixture_of_other_formulas": [{"formula": "Bi2O3", "space_group": "P2_1/c", "share_of_atoms": 0.5, "formation_energy_eV_per_atom": -1.346, "structure_is_from": "the Materials Project"}, {"formula": "Bi2OSe2", "space_group": "P4/nmm", "share_of_atoms": 0.5, "formation_energy_eV_per_atom": -0.745, "structure_is_from": "the Materials Project"}], "energy_above_that_mixture_meV_per_atom": 56}, "measured": ["Measured on Bi2O2Se (I4/mmm): formation enthalpy -438 kJ/mol (give or take 0.035, at 298 K, from decomposition pressures).", "Measured on Bi2SeO2 (I4/mmm): volume 18.49 Å³/atom (diffraction)."], "structure": {"cell": {"a": 9.985, "b": 6.789, "c": 6.963, "beta": 123.51}, "sites": [["Bi", "8f", 0.1355, 0.1845, 0.1679], ["O", "8f", 0.1146, 0.0965, 0.4808], ["Se", "4e", 0, 0.576, 0.25]], "relaxed_in": "r²SCAN+rVV10", "before_relaxation": {"source": "a calculated one from the Alexandria database", "space_group": "C2/c", "cell": {"a": 10.18, "b": 6.91, "c": 7.006, "beta": 124.18}, "sites": [["Bi", "8f", 0.1346, 0.1867, 0.1698], ["O", "8f", 0.118, 0.0992, 0.4871], ["Se", "4e", 0, 0.572, 0.25]]}}, "notes_on_the_results": {"notes": ["Through its 4 O and 3 Se, Bi shares a face with 1 Bi, edges with 8 Bi, and corners with 8 Bi.", "The strongest bonds, judged by their lengths, form layers, and the shortest contact between those is Bi–O at 2.77 Å. The longer bonds between the layers would make it count as three-dimensional if all were about 0.1 Å shorter, so calling it layered says little about how firmly the layers hold.", "The crystal lies 127 meV per atom above another structure of this formula, one from the Materials Project in space group I4/mmm. That structure has a formation energy of −1.115 eV per atom and 18.3 Å³ per atom, and is listed with 5 atoms in its primitive cell. On its own mesh of k-points, that structure's gap is 0.9 eV in r²SCAN+rVV10 (a full calculation, which looks between those k-points, may find it up to 1 eV narrower, or closed). The Materials Project or the COD lists a sample in that space group.", "No moments survive from a start with parallel spins.", "The band gap is indirect, from a point near k = (0, 0.67, 0) to a point near k = (0.5, 0, 0.2). The least direct gap lies at a point near k = (0.56, 0.08, 0.16). Here k is in the reciprocal axes of the conventional cell."]}, "run_times": {"relaxation_and_ground_state": ["The learned potential PET-MAD, first guess at the structure, which DFT may not use (10 atoms): 10 s on 4 vCPUs (Intel Xeon).", "r²SCAN+rVV10 single point, 2 runs (10 atoms): 4 s (36 k-points) and 12 s (48 k-points, spin-polarised) on 4 vCPUs (AMD EPYC).", "r²SCAN+rVV10 relaxation, 2 runs (10 atoms): 10 s (6×6×6 k-mesh, 2 steps) and 12 s (48 k-points, 10 steps) on 16 vCPUs (AMD EPYC).", "r²SCAN+rVV10 single point with band energies (10 atoms, 48 k-points, bands at 98 k-points): 8 s on 16 vCPUs (AMD EPYC).", "r²SCAN+rVV10 single point with band energies, 2 runs (10 atoms, 48 k-points): 9 s (bands at 48 k-points) and 9 s (bands at 30 k-points) on 4 vCPUs (AMD EPYC).", "r²SCAN+rVV10+SOC single point with band energies, 2 runs (10 atoms, 36 k-points): 7 s (with a search for the band edges over many further k-points) and 10 s (bands at 13 k-points) on 16 vCPUs (AMD EPYC).", "Together these used 15 vCPU-minutes."]}}